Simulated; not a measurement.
{"formula": "SrAu3Be", "space_group": "P4/nmm", "property": "orbital make-up of the electronic states", "method": {"name": "r²SCAN, with Löwdin's projections of the states", "program": "our DFT code", "known_error": "In our tests on 61 crystals, our DFT code and VASP agreed within 0.05 eV on a centre and 1 point on a share nine times in ten, but another choice of orbitals often changes a share by 10 to 60% of itself, and typically moves a centre by 0.1 eV, or by 0.3 for an early metal's d and 0.7 for a metal's p."}, "notes": ["Our DFT code projects the states on free atoms' orbitals, made orthogonal by Löwdin's method, and our own script averages over energy, so counts and shares are approximate.", "A shell's centre is the mean energy of the middle 80% of its filled states, over all its element's atoms, and its marks are the means around their 10% and 90% points. Its count includes its share of the bonds, so a formally empty shell has one too.", "Energies are from the Fermi level, and states are counted down to −12 eV. A shell may have gaps between its marks, so its centre is a mean and needn't be a level. Weight in a distant band can pull a mark far out, and the centre too.", "Densities of states are of both spins, and are converged to about 5%, except beside narrow peaks and in dips. Those at the Fermi level are averaged over about 0.1 eV, so beside a steep edge they take in its tail.", "The empty d shell of Sr is projected on for the shares, and not for the counts.", "The d shell of Sr is wide enough to take in part of the neighbours' states, so its weight at the Fermi level can be too high.", "These states are calculated without spin–orbit coupling, which would split Au 5d."], "caution": "Some of these results are doubtful; see the notes after them.", "structure": {"origin_choice": 2, "cell": {"a": 6.375, "c": 4.928}, "sites": [["Sr", "2a", 0.75, 0.25, 0], ["Au", "2c", 0.25, 0.25, 0.1341], ["Au", "4e", 0, 0, 0.5], ["Be", "2c", 0.25, 0.25, 0.6735]], "relaxed_in": "r²SCAN", "starting_structure": "a calculated one, made by putting other elements into a structure from the Materials Project or the Crystallography Open Database and relaxing it with the learned potential PET-OMat"}, "values": {"filled_shells": {"Au 5d": {"electrons_per_atom": 9.7, "centre_eV": -4.67, "lower_mark_eV": -6.0, "upper_mark_eV": -3.3}}, "states_at_the_fermi_level_per_eV_per_atom": 0.31, "mean_states_per_eV_per_atom_in_ranges_from_the_fermi_level": {"−1.5 to 0 eV": 0.27, "−0.3 to 0 eV": 0.29, "0 to 0.3 eV": 0.36, "0 to 1.5 eV": 0.35}, "shares_at_the_fermi_level_percent": {"Sr 4d": 18, "Au 5d": 12, "the rest": 71}, "states_at_the_fermi_level_per_eV_per_atom_of_its_element": {"Sr 4d": 0.28, "Au 5d": 0.059}}, "ground_state": {"method": "r²SCAN", "program": "our DFT code", "energy_above_hull_meV_per_atom": 8, "magnetic_order": "none"}, "notes_on_the_results": {"notes": ["Within 1.5 eV of the Fermi level the density of states, per eV and atom and averaged over about 0.1 eV, is highest (0.47) at the upper end of that range. Within 1.5 eV of the Fermi level it is lowest (0.21) at −0.80 eV.", "The rest of the states lies in shells that aren't named, such as most elements' outer s, or in no orbital, as between the atoms. At the Fermi level it is so large that the named shells are a poor description. Most metals' empty p shells aren't projected on, so their neighbours' counts and shares take in part of that weight."]}, "run_times": {"this_property": ["Our DFT code, r²SCAN single point with density of states, 2 runs (10 atoms, 252 k-points, 1,573-point k-mesh for the density of states): 10 to 26 s each on 16 vCPUs.", "Of these, the runs added for the analysis of the shells (methods run: r²SCAN) used 2.7 vCPU-minutes.", "Of these, the runs added for the analysis of the Fermi level (methods run: r²SCAN) used 6.9 vCPU-minutes.", "A calculation may also rest on runs that weren't added for it."]}}